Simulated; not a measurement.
{"series": "AlN with 9 X on cation sites and 3 cation vacancies, in a cell of 48 formula units, stress-free", "what_changes": "the element X", "about": "These values are gathered from the members' own records, and the series may have further members that aren't given here. A pair of members is compared in the methods that have both. The methods disagree on it if two put it in opposite orders, each by more than any stated margin, and it's otherwise too close to tell if one is within that margin. Signs are counted likewise. A percentage is null where the mean size is within the margin. Agreement between methods doesn't show that they're right.", "quantities": [{"quantity": "the rock salt phase's energy over the wurtzite phase's, in meV per formula unit", "methods_and_checks": ["DFT, from structures that the learned potential PET-MAD proposed. Each semilocal functional has its own relaxations, and any other method is a single point on those of r²SCAN+rVV10. Rock salt's cations are always quasi-random. The nearest checks against measurements follow, for r²SCAN+rVV10. The dopant's share past which rock salt is lower than wurtzite, against where it first appears in films: 33% off on 4 values (mark 25%). This missed our marks. It's 49% against 35 to 40% in AlScN, 37% against 58% in ZnMgO, and 19% against 30% in AlCrN."], "members": [{"member": "Hf", "r²SCAN+rVV10": 150.3, "r²SCAN": 193.0, "PBEsol": 73.7, "LDA": 58.9, "HSE06": 154.6}, {"member": "Zr", "r²SCAN+rVV10": 178.4, "r²SCAN": 219.2, "PBEsol": 92.3, "LDA": 78.6, "HSE06": 174.8}, {"member": "Si", "r²SCAN+rVV10": 343.0, "r²SCAN": 383.6, "PBEsol": 239.1, "LDA": 224.1, "HSE06": 331.7}, {"member": "Ge", "r²SCAN+rVV10": 358.7, "r²SCAN": 401.9, "PBEsol": 270.1, "LDA": 258.6, "HSE06": 365.1}], "agreement": {"margin": 2.0, "all methods": {"on_each_member's_sign": {"agree": 4, "disagree": 0}, "on_each_pair's_order": {"agree": 6, "disagree": 0}}, "r²SCAN against r²SCAN+rVV10": {"on_each_member's_sign": {"agree": 4, "disagree": 0}, "on_each_pair's_order": {"agree": 6, "disagree": 0}, "mean_difference": 41.8, "mean_absolute_difference_as_percent_of_the_mean_size": 16.2, "mean_absolute_difference_in_changes_between_members_as_percent_of_their_mean_size": 1.2}, "PBEsol against r²SCAN+rVV10": {"on_each_member's_sign": {"agree": 4, "disagree": 0}, "on_each_pair's_order": {"agree": 6, "disagree": 0}, "mean_difference": -88.8, "mean_absolute_difference_as_percent_of_the_mean_size": 34.5, "mean_absolute_difference_in_changes_between_members_as_percent_of_their_mean_size": 10.7}, "LDA against r²SCAN+rVV10": {"on_each_member's_sign": {"agree": 4, "disagree": 0}, "on_each_pair's_order": {"agree": 6, "disagree": 0}, "mean_difference": -103.0, "mean_absolute_difference_as_percent_of_the_mean_size": 39.8, "mean_absolute_difference_in_changes_between_members_as_percent_of_their_mean_size": 10.5}, "HSE06 against r²SCAN+rVV10": {"on_each_member's_sign": {"agree": 4, "disagree": 0}, "on_each_pair's_order": {"agree": 6, "disagree": 0}, "mean_difference": -1.05, "mean_absolute_difference_as_percent_of_the_mean_size": 2.5, "mean_absolute_difference_in_changes_between_members_as_percent_of_their_mean_size": 7.7}}}, {"quantity": "the wurtzite phase's gap, in eV", "methods_and_checks": ["DFT, from structures that the learned potential PET-MAD proposed. Each semilocal functional has its own relaxations, and any other method is a single point on those of r²SCAN+rVV10. The gap counts a defect's level. The nearest checks against measurements follow. The HSE06 gap, against AlScN, AlBN, AlYN and ZnMgO films: 12% off on 13 values (mark 10%); the changes are 39% off; 7 of 8 go the right way. This missed our marks."], "members": [{"member": "Hf", "r²SCAN+rVV10": 2.91, "r²SCAN": 2.94, "PBEsol": 2.49, "LDA": 2.45, "HSE06": 3.73}, {"member": "Zr", "r²SCAN+rVV10": 2.7, "r²SCAN": 2.7, "PBEsol": 2.31, "LDA": 2.3, "HSE06": 3.52}, {"member": "Si", "r²SCAN+rVV10": 3.83, "r²SCAN": 3.83, "PBEsol": 3.15, "LDA": 3.4, "HSE06": 4.62}, {"member": "Ge", "r²SCAN+rVV10": 2.97, "r²SCAN": 2.96, "PBEsol": 2.36, "LDA": 2.59, "HSE06": 3.82}], "agreement": {"margin": 0.03, "all methods": {"on_each_member's_sign": {"agree": 4, "disagree": 0}, "on_each_pair's_order": {"agree": 5, "disagree": 1}}, "r²SCAN against r²SCAN+rVV10": {"on_each_member's_sign": {"agree": 4, "disagree": 0}, "on_each_pair's_order": {"agree": 5, "disagree": 0, "too_close_to_tell": 1}, "mean_difference": 0.005, "mean_absolute_difference_as_percent_of_the_mean_size": 0.3, "mean_absolute_difference_in_changes_between_members_as_percent_of_their_mean_size": 3.5}, "PBEsol against r²SCAN+rVV10": {"on_each_member's_sign": {"agree": 4, "disagree": 0}, "on_each_pair's_order": {"agree": 5, "disagree": 1}, "mean_difference": -0.525, "mean_absolute_difference_as_percent_of_the_mean_size": 16.9, "mean_absolute_difference_in_changes_between_members_as_percent_of_their_mean_size": 30.7}, "LDA against r²SCAN+rVV10": {"on_each_member's_sign": {"agree": 4, "disagree": 0}, "on_each_pair's_order": {"agree": 6, "disagree": 0}, "mean_difference": -0.418, "mean_absolute_difference_as_percent_of_the_mean_size": 13.5, "mean_absolute_difference_in_changes_between_members_as_percent_of_their_mean_size": 7.8}, "HSE06 against r²SCAN+rVV10": {"on_each_member's_sign": {"agree": 4, "disagree": 0}, "on_each_pair's_order": {"agree": 6, "disagree": 0}, "mean_difference": 0.82, "mean_absolute_difference_as_percent_of_the_mean_size": 26.4, "mean_absolute_difference_in_changes_between_members_as_percent_of_their_mean_size": 5.2}}}, {"quantity": "the barrier to uniform reversal by the layered hexagonal structure, in meV per formula unit", "methods_and_checks": ["DFT, from structures that the learned potential PET-MAD proposed. Each semilocal functional has its own relaxations, and any other method is a single point on those of r²SCAN+rVV10. A barrier is its top over the starting state, so it leaves out the larger climb from any lower structure on the way. Barriers have no measured values. The nearest checks against measurements follow, for r²SCAN+rVV10. The steepest slope of a uniform reversal's energy against its polarisation, in stress-free cells, against alloy films' coercive fields: 4.0 times as large on 9 values (mark 50%). This missed our marks. In clamped AlScN it's 6 times. Films switch by nuclei and moving walls. That slope's relative changes, against those of coercive fields: the changes are 39% off; 12 of 14 go the right way. This met our marks."], "members": [{"member": "Hf", "r²SCAN+rVV10": 97.3, "r²SCAN": 105.6, "PBEsol": 70.5, "LDA": 68.0, "HSE06": 95.9}, {"member": "Zr", "r²SCAN+rVV10": 111.8, "r²SCAN": 119.9, "PBEsol": 77.9, "LDA": 76.1, "HSE06": 104.8}, {"member": "Si", "r²SCAN+rVV10": 230.9, "r²SCAN": 241.6, "PBEsol": 192.9, "LDA": 188.4, "HSE06": 228.7}, {"member": "Ge", "r²SCAN+rVV10": 224.2, "r²SCAN": 234.8, "PBEsol": 190.4, "LDA": 188.3, "HSE06": 223.4}], "agreement": {"margin": 2.0, "all methods": {"on_each_member's_sign": {"agree": 4, "disagree": 0}, "on_each_pair's_order": {"agree": 5, "disagree": 0, "too_close_to_tell": 1}}, "r²SCAN against r²SCAN+rVV10": {"on_each_member's_sign": {"agree": 4, "disagree": 0}, "on_each_pair's_order": {"agree": 6, "disagree": 0}, "mean_difference": 9.43, "mean_absolute_difference_as_percent_of_the_mean_size": 5.7, "mean_absolute_difference_in_changes_between_members_as_percent_of_their_mean_size": 2.0}, "PBEsol against r²SCAN+rVV10": {"on_each_member's_sign": {"agree": 4, "disagree": 0}, "on_each_pair's_order": {"agree": 6, "disagree": 0}, "mean_difference": -33.1, "mean_absolute_difference_as_percent_of_the_mean_size": 19.9, "mean_absolute_difference_in_changes_between_members_as_percent_of_their_mean_size": 6.6}, "LDA against r²SCAN+rVV10": {"on_each_member's_sign": {"agree": 4, "disagree": 0}, "on_each_pair's_order": {"agree": 5, "disagree": 0, "too_close_to_tell": 1}, "mean_difference": -35.8, "mean_absolute_difference_as_percent_of_the_mean_size": 21.6, "mean_absolute_difference_in_changes_between_members_as_percent_of_their_mean_size": 7.8}, "HSE06 against r²SCAN+rVV10": {"on_each_member's_sign": {"agree": 4, "disagree": 0}, "on_each_pair's_order": {"agree": 6, "disagree": 0}, "mean_difference": -2.85, "mean_absolute_difference_as_percent_of_the_mean_size": 1.7, "mean_absolute_difference_in_changes_between_members_as_percent_of_their_mean_size": 3.8}}}, {"quantity": "the barrier on the lowest free path found, in meV per formula unit", "methods_and_checks": ["DFT, from structures that the learned potential PET-MAD proposed. Each semilocal functional has its own relaxations, and any other method is a single point on those of r²SCAN+rVV10. A barrier is its top over the starting state, so it leaves out the larger climb from any lower structure on the way. On a free path the rows of atoms needn't reverse in step, so its barrier depends on the cell's size. The main method is r²SCAN+rVV10. The other methods have only the saddle that is highest in the main one. Barriers have no measured values. The nearest checks against measurements follow, for r²SCAN+rVV10. The steepest slope of a uniform reversal's energy against its polarisation, in stress-free cells, against alloy films' coercive fields: 4.0 times as large on 9 values (mark 50%). This missed our marks. In clamped AlScN it's 6 times. Films switch by nuclei and moving walls. That slope's relative changes, against those of coercive fields: the changes are 39% off; 12 of 14 go the right way. This met our marks."], "members": [{"member": "Hf", "r²SCAN+rVV10": 53.1, "r²SCAN": 49.3, "PBEsol": 52.4, "LDA": 55.6, "HSE06": 49.6}, {"member": "Zr", "r²SCAN+rVV10": 58.7, "r²SCAN": 54.1, "PBEsol": 56.8, "LDA": 60.2, "HSE06": 53.8}, {"member": "Si", "r²SCAN+rVV10": 77.2, "r²SCAN": 74.9, "PBEsol": 74.8, "LDA": 76.8, "HSE06": 75.7}, {"member": "Ge", "r²SCAN+rVV10": 71.7, "r²SCAN": 68.4, "PBEsol": 68.8, "LDA": 71.4, "HSE06": 67.1}], "agreement": {"margin": 2.0, "all methods": {"on_each_member's_sign": {"agree": 4, "disagree": 0}, "on_each_pair's_order": {"agree": 6, "disagree": 0}}, "r²SCAN against r²SCAN+rVV10": {"on_each_member's_sign": {"agree": 4, "disagree": 0}, "on_each_pair's_order": {"agree": 6, "disagree": 0}, "mean_difference": -3.5, "mean_absolute_difference_as_percent_of_the_mean_size": 5.4, "mean_absolute_difference_in_changes_between_members_as_percent_of_their_mean_size": 8.7}, "PBEsol against r²SCAN+rVV10": {"on_each_member's_sign": {"agree": 4, "disagree": 0}, "on_each_pair's_order": {"agree": 6, "disagree": 0}, "mean_difference": -1.98, "mean_absolute_difference_as_percent_of_the_mean_size": 3.0, "mean_absolute_difference_in_changes_between_members_as_percent_of_their_mean_size": 8.3}, "LDA against r²SCAN+rVV10": {"on_each_member's_sign": {"agree": 4, "disagree": 0}, "on_each_pair's_order": {"agree": 6, "disagree": 0}, "mean_difference": 0.825, "mean_absolute_difference_as_percent_of_the_mean_size": 1.8, "mean_absolute_difference_in_changes_between_members_as_percent_of_their_mean_size": 12.3}, "HSE06 against r²SCAN+rVV10": {"on_each_member's_sign": {"agree": 4, "disagree": 0}, "on_each_pair's_order": {"agree": 6, "disagree": 0}, "mean_difference": -3.63, "mean_absolute_difference_as_percent_of_the_mean_size": 5.6, "mean_absolute_difference_in_changes_between_members_as_percent_of_their_mean_size": 13.2}}}, {"quantity": "the polarisation that reverses by the layered hexagonal structure, in μC/cm²", "methods_and_checks": ["DFT, from structures that the learned potential PET-MAD proposed. Each semilocal functional has its own relaxations, and any other method is a single point on those of r²SCAN+rVV10. The nearest checks against measurements follow, for r²SCAN+rVV10. The polarisation, against the remanent one of AlScN, AlBN, AlYN, AlGdN, GaScN and ZnMgO films: 7% off on 15 values (mark 10%); the changes are 37% off; 6 of 6 go the right way. This met our marks."], "members": [{"member": "Hf", "r²SCAN+rVV10": 110.9, "r²SCAN": 111.5, "PBEsol": 108.7, "LDA": 109.7}, {"member": "Zr", "r²SCAN+rVV10": 109.4, "r²SCAN": 109.5, "PBEsol": 107.0, "LDA": 108.3}, {"member": "Si", "r²SCAN+rVV10": 138.9, "r²SCAN": 138.7, "PBEsol": 137.7, "LDA": 139.8}, {"member": "Ge", "r²SCAN+rVV10": 135.9, "r²SCAN": 135.6, "PBEsol": 134.6, "LDA": 136.7}], "agreement": {"margin": 0.3, "all methods": {"on_each_member's_sign": {"agree": 4, "disagree": 0}, "on_each_pair's_order": {"agree": 6, "disagree": 0}}, "r²SCAN against r²SCAN+rVV10": {"on_each_member's_sign": {"agree": 4, "disagree": 0}, "on_each_pair's_order": {"agree": 6, "disagree": 0}, "mean_difference": 0.05, "mean_absolute_difference_as_percent_of_the_mean_size": 0.2, "mean_absolute_difference_in_changes_between_members_as_percent_of_their_mean_size": 2.6}, "PBEsol against r²SCAN+rVV10": {"on_each_member's_sign": {"agree": 4, "disagree": 0}, "on_each_pair's_order": {"agree": 6, "disagree": 0}, "mean_difference": -1.78, "mean_absolute_difference_as_percent_of_the_mean_size": 1.4, "mean_absolute_difference_in_changes_between_members_as_percent_of_their_mean_size": 4.0}, "LDA against r²SCAN+rVV10": {"on_each_member's_sign": {"agree": 4, "disagree": 0}, "on_each_pair's_order": {"agree": 6, "disagree": 0}, "mean_difference": -0.15, "mean_absolute_difference_as_percent_of_the_mean_size": 0.8, "mean_absolute_difference_in_changes_between_members_as_percent_of_their_mean_size": 7.2}}}]}